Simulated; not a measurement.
{"formula": "ZnFe4F12", "space_group": "C2/m", "property": "orbital make-up of the electronic states", "method": {"name": "r²SCAN+U (U = 2.5 eV on Fe), with Löwdin's projections of the states", "program": "our DFT code", "known_error": "In our tests on eleven compounds of Cr to Ni, VASP's U, which acts on other orbitals than our DFT code's, gave the d states 1 to 9 points more of the valence edge, in one made the lowest empty state another band's, and moved the d states' centre up by up to 0.4 eV and the anion's p down by up to 0.6 in the five where those were compared, while another choice of orbitals often changes a share by 10 to 60% of itself."}, "notes": ["Our DFT code projects the states on free atoms' orbitals, made orthogonal by Löwdin's method, and our own script averages over energy, so counts and shares are approximate.", "A shell's centre is the mean energy of the middle 80% of its filled states, over all its element's atoms, and its marks are the means around their 10% and 90% points. Its count includes its share of the bonds, so a formally empty shell has one too.", "What a shell has below the lowest energy that is counted, as in the 2s bands of N, O and F, is left out, so its count can be short.", "In our tests against measurement (in arXiv:1505.05245 and arXiv:2007.11150), r²SCAN put the d states of Zn and Cd 1.6 to 3.2 eV too high.", "Energies are from the valence-band top, and states are counted down to −12 eV, or −17 for Zn 3d. A shell may have gaps between its marks, so its centre is a mean and needn't be a level. Weight in a distant band can pull a mark far out, and the centre too.", "The U lowers the filled states of the shell that it acts on and raises the empty ones, so these figures depend on its size.", "The shares of the highest filled and the lowest empty state are means over any states that are degenerate with them. Those within 0.3 eV can differ, since a flatter band nearby can outweigh that state.", "The rest of the states lies in shells that aren't named, such as most elements' outer s, or in no orbital, as between the atoms. Most metals' empty p shells aren't projected on, so their neighbours' counts and shares take in part of that weight.", "The remaining notes are on the crystal's structure and ground state.", "In our tests on five chlorides and bromides, the gap in r²SCAN with a U was up to 1.5 eV too narrow. We have tested no fluoride, whose gap may be several eV too narrow.", "r²SCAN+U can choose the wrong magnetic order, or give one to a crystal that really has none."], "caution": "The crystal's structure or ground state is in some doubt; see the notes after the results.", "structure": {"cell": {"a": 10.426, "b": 7.648, "c": 7.387, "beta": 130.47}, "sites": [["Zn", "2a", 0, 0, 0], ["Fe", "4e", 0.25, 0.25, 0], ["Fe", "4f", 0.25, 0.25, 0.5], ["F", "4i", 0.2263, 0, 0.0805], ["F", "4i", 0.2986, 0, 0.5065], ["F", "8j", 0.0215, 0.2032, 0.203], ["F", "8j", 0.1958, 0.195, 0.6956]], "relaxed_in": "r²SCAN+U (U = 2.5 eV on Fe)", "starting_structure": "a calculated one from the Alexandria database"}, "values": {"filled_shells": {"Zn 3d": {"electrons_per_atom": 10.0, "centre_eV": -5.82, "lower_mark_eV": -7.2, "upper_mark_eV": -3.7}, "Fe 3d": {"electrons_per_atom": 5.8, "centre_eV": -5.38, "lower_mark_eV": -8.9, "upper_mark_eV": -1.3}, "F 2p": {"electrons_per_atom": 5.7, "centre_eV": -5.13, "lower_mark_eV": -7.4, "upper_mark_eV": -3.5}}, "shares_within_0.3_eV_of_the_valence_band_top_percent": {"Fe 3d": 94, "F 2p": 4, "the rest": 2}, "shares_within_0.3_eV_of_the_conduction_band_bottom_percent": {"Fe 3d": 92, "F 2p": 7, "the rest": 1}, "shares_of_the_highest_filled_state_percent": {"Fe 3d": 94, "F 2p": 5, "the rest": 2}, "shares_of_the_lowest_empty_state_percent": {"Fe 3d": 93, "F 2p": 6, "the rest": 1}}, "ground_state": {"method": "r²SCAN+U", "program": "our DFT code", "energy_above_hull_meV_per_atom": 56, "magnetic_order": "antiferromagnetic"}, "notes_on_the_results": {"notes": ["The remaining notes are on the crystal's structure and ground state.", "The electrons with a U may settle in several states, and this is the lowest that a search found in this cell."]}, "run_times": {"this_property": ["Our DFT code, r²SCAN+U single point with density of states (34 atoms, 4×4×4 k-mesh, 448-point k-mesh for the density of states, spin-polarised): 3.3 min on 16 vCPUs (AMD EPYC)."]}}